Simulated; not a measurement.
{"formula": "ZnGa2Te4", "space_group": "I-4", "property": "Pockels effect", "method": {"name": "r²SCAN perturbation theory for χ⁽²⁾, the Raman tensors and the Born charges, and r²SCAN+rVV10 finite displacements for the vibrations at Γ, in a clamped cell at 0 K and at low optical frequency", "program": "The DFT code, with our own scripts for combining those by Veithen, Gonze and Ghosez's formula", "known_error": "In our tests on three crystals whose gaps in r²SCAN are under 1.5 eV, CdSe's r was 0.9 times the measured one, GaAs's 1.4 times, and CuCl's had the wrong sign."}, "notes": ["r is in Voigt's notation, with x, y and z along a, b and c. Symmetry gives the entries that aren't listed, and all change sign in the inverted crystal.", "Each largest value is over all polarisations of the light and directions of the field. The field's sense, which isn't given, is the one that makes r positive, and its parts' signs follow that.", "A field E changes the refractive index n by −n³rE/2.", "The values leave out spin–orbit coupling.", "The remaining notes are on the crystal's structure and ground state.", "The gap in r²SCAN+rVV10 is typically 20 to 30% too narrow, by our tests.", "With spin–orbit coupling a gap in r²SCAN+rVV10 is usually too narrow, so it needn't be nearer the real one than the gap without."], "structure": {"cell": {"a": 5.971, "c": 11.811}, "sites": [["Zn", "2a", 0, 0, 0], ["Ga", "2b", 0, 0, 0.5], ["Ga", "2c", 0, 0.5, 0.25], ["Te", "8g", 0.2327, 0.2645, 0.6335]], "relaxed_in": "r²SCAN+rVV10", "starting_structure": "a calculated one from the Materials Project"}, "values": {"largest_r_pm_per_V": 5.72, "largest_n3r_pm_per_V": 156, "largest_n3r_over_the_permittivity_along_the_field_pm_per_V": 13.5, "of_the_largest_r": {"light_polarised": "at θ = 54° from z and φ = −41° from x", "field": "at θ = 55° from z and φ = −39° from x", "electrons_part_pm_per_V": 5.58, "ions_part_pm_per_V": 0.14, "clamped_permittivity_along_the_field": 11.6, "vibrations_that_give_most": [{"frequency_cm-1": 61, "part_pm_per_V": 0.29, "kinetic_energy": "70% on Te, 16% on Ga and 14% on Zn"}, {"frequency_cm-1": 197, "part_pm_per_V": -0.27, "kinetic_energy": "65% on Ga and 35% on Te"}, {"frequency_cm-1": 97, "part_pm_per_V": 0.22, "kinetic_energy": "75% on Te and 24% on Ga"}]}, "r_pm_per_V": {"r41": -4.89, "r63": -4.87, "r51": 0.84, "r13": 0.7}, "electrons_parts_pm_per_V": {"r41": -4.77, "r63": -4.85, "r51": 0.58, "r13": 0.59}, "ions_parts_pm_per_V": {"r41": -0.12, "r63": -0.02, "r51": 0.25, "r13": 0.1}, "refractive_indices_for_light_polarised": {"across c": 3.004, "along c": 3.028}}, "ground_state": {"method": "r²SCAN+rVV10", "program": "dft", "energy_above_hull_meV_per_atom": 0, "magnetic_order": "none"}, "notes_on_the_results": {"notes": ["The electrons' response keeps r²SCAN's own gap, which is about 1.4 eV on its k-mesh, though a mesh can miss the band edges. The cell is clamped, as above its acoustic resonances, so the part that a piezoelectric strain adds is left out.", "The product n³r is largest for about the same light and field as r.", "The ratio of n³r to the clamped permittivity along the field is largest for about the same light and field as r."]}, "run_times": {"this_property": ["r²SCAN DFPT Raman tensors and χ⁽²⁾ with their ground state (7 atoms, 4×4×4 k-mesh, 7×7×7 k-mesh for the density and further k-points of its own for the field's response): 9.8 min on 16 vCPUs (AMD EPYC).", "r²SCAN+rVV10 finite-difference Γ-point phonons with their ground state (7 atoms, 75 k-points): 44 s on 16 vCPUs (AMD EPYC).", "r²SCAN DFPT permittivity and Born charges with their ground state (7 atoms, 75 k-points, 7×7×7 k-mesh for the density and further k-points of its own for the field's response): 2.4 min on 4 vCPUs (Intel Xeon 6975P-C).", "Together these used 3.0 vCPU-hours."]}}